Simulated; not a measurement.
{"fragment": "SiH2SiH2", "formula": "Si2H4", "face": "CoSi₂(111)", "about": "Part of a network of reactions for the thermal atomic layer deposition of CoSi2 on itself. The slab was cut from the crystal at rev-vdW-DF2's lattice (a = 5.349 Å), and is 10.7 Å thick, with its lowest 50% of atoms held and Si outermost. In rev-vdW-DF2 it had the lowest surface energy of 18 endings of 9 low-index faces that aren't polar, each in its smallest cell, at chemical potentials midway between those of the film's equilibria with its two neighbouring solids. In rev-vdW-DF2's tests of this slab with Cl, CO and an adatom, a finer k-mesh than the energies' moved an energy of adsorption by up to 0.02 eV (1.6%), a wider cell (where the site was the same) by 0.01 eV (1.2%), and more held layers by 0.09 eV (7.5%), where the percentages are of those energies' mean size.", "method": "Plane-wave PAW DFT. rev-vdW-DF2 made the structures and vibrations, from starts that learned potentials proposed, and r²SCAN+rVV10, optB88-vdW and RPBE are single points on those structures. optB88-vdW is close kin to rev-vdW-DF2, so their agreement shows little, and RPBE has no dispersion, so it binds large fragments too weakly. A star marks what is adsorbed. Each fragment is alone in its cell on a clean face, where a film that grows is crowded and rough. Energies are electronic, with no zero-point energy unless they say so. The slab is Co36Si72, with its lowest 54 atoms held, in a cell of 1.12 nm² by 27.5 Å, with a dipole correction. Its k-mesh is 2×2 shifted for structures and 3×3 shifted for energies, which are extrapolated from a Gaussian smearing of 0.2 eV. Each energy had a search for lower electronic states. rev-vdW-DF2's also tested for a magnet, and the other methods have spin only where it found one. Free molecules and solids were relaxed in rev-vdW-DF2 too, in cells and meshes of their own, and each method has one cutoff for them and the slab. Atoms count as bonded within 1.22 times the sum of their covalent radii plus 0.1 Å, and hollows of different stacking aren't told apart. Wavenumbers are with the slab held still, so by the reduced mass the stretch of a bond to one of its atoms is too low, by up to about half where that atom is much the lighter.", "search": "The learned potential PET-MAD relaxed 40 starts, which were made by docking it at random sites. It then tried 16 changes to the lowest. Another learned potential relaxed 96 more starts. DFT relaxed 5 of the proposed structures.", "known_errors": ["Against 9 binding energies of H, O and small molecules on Ru, Rh and Ir, derived from measurements, the mean absolute error was 0.33 eV (29% of the mean size) in rev-vdW-DF2, 0.49 (43%) in r²SCAN+rVV10, 0.33 (29%) in optB88-vdW and 0.29 (25%) in RPBE. In rev-vdW-DF2, all of them were too strong. RPBE's error is mostly that of NH₃ and two alkanes, which it binds too weakly or not at all. In rev-vdW-DF2, 7 differences between them of over 0.2 eV (0.61 on average) were 25% off, and 100% had the right sign. So rev-vdW-DF2 missed our pass mark (0.2 eV and 25%, with differences under 50% off and 85% right in sign). Trends between faces are barely tested. No measured case had a halogen, a precursor or a large ligand, or was on Mo or a compound.", "A random 75 early fragments were searched again, about three times as hard and from another seed. In rev-vdW-DF2 that found a state over 0.1 eV lower (3% of a mean formation energy) in 6 of them, by at most 0.8 eV. The larger ones among them had had about 50 to 65 starts on PET-MAD, where later ones have 112."], "first_starts_that_became_something_else_on_PET-MAD": {"SiH2SiH* + H*": 3}, "in_rev-vdW-DF2": {"bonded": "Si to 1 Co and 2 Si (×2)", "bonds_to_the_slab_Å": {"Si1–Co(s)": [2.27], "Si1–Si(s)": [2.39, 2.93], "Si4–Co(s)": [2.27], "Si4–Si(s)": [2.39, 2.91]}, "own_bonds_Å": {"Si1–H2": 1.5, "Si1–H3": 1.5, "Si4–H5": 1.5, "Si4–H6": 1.5}, "bader_charge_e": 0.26, "bader_charges_e": {"Si1": 1.4, "H2": -0.64, "H3": -0.63, "Si4": 1.4, "H5": -0.63, "H6": -0.64}, "work_function_eV": {"clean": 5.15, "with_it": 4.85}, "d_band_centre_of_the_bonded_atoms_when_clean_eV": -1.26, "largest_move_of_a_slab_atom_Å": 0.14, "wavenumbers_cm-1": "70 73 165 185 315 330 422 434 505 508 532 553 904 915 2106 2109 2120 2129", "poses_and_their_eV_above_it_on_the_structures_mesh": [["Si to 1 Co and 2 Si (×2)", 0.0], ["Si to 1 Co and 2 Si; H to 1 Si; Si to 1 Si", 0.56]], "structure_Å": "Si1 0.00 0.00 1.66; H2 -0.19 1.11 2.64; H3 0.43 -1.22 2.40; Si4 -3.06 -0.01 1.65; H5 -3.48 -1.25 2.39; H6 -2.89 1.09 2.65; Co(s) 0.40 0.38 -0.55; Si(s) -1.52 -0.76 -0.02; Si(s) 2.31 -0.73 0.01; Co(s) -3.45 0.38 -0.55; Si(s) -5.36 -0.73 0.02"}, "doubts": ["Some of these results are doubtful; see the notes after them."], "notes_on_the_results": {"doubts": ["It is 0.56 eV higher in rev-vdW-DF2 in the lowest pose found with no bond past the usual limit.", "In DFT 1 of its 5 starts didn't stay whole, and the lowest of those became 2 SiH2*, so this minimum may be a high and short-lived one, whose energy is no guide to how strongly the face binds it."]}, "run_times": ["a search for a fragment's poses with the learned potential PET-MAD (114 atoms): 288 s on 16 vCPUs (AMD EPYC).", "relaxations with a learned potential, and not DFT (114 atoms): 17 s on one shared H100.", "rev-vdW-DF2 relaxation of a slab, 6 runs (108 to 114 atoms): 32 to 199 s each on 16 vCPUs (AMD EPYC, Intel Xeon).", "rev-vdW-DF2 single point on a slab, with a search for lower electronic states, 3 runs (108 to 114 atoms): 19 to 245 s each on 16 vCPUs (AMD EPYC).", "r²SCAN+rVV10 single point on a slab, with a search for lower electronic states, 2 runs (108 to 114 atoms): 115 to 273 s each on 16 vCPUs (AMD EPYC, Intel Xeon).", "optB88-vdW single point on a slab, with a search for lower electronic states, 2 runs (108 to 114 atoms): 45 to 46 s each on 16 vCPUs (AMD EPYC).", "RPBE single point on a slab, with a search for lower electronic states, 2 runs (108 to 114 atoms): 34 to 108 s each on 16 vCPUs (AMD EPYC, Intel Xeon).", "rev-vdW-DF2 force constants of an adsorbate by finite differences in the DFT code (114 atoms): 721 s on 16 vCPUs (Intel Xeon)."]}